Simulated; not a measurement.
{"formula": "La4As3", "space_group": "I-43d", "property": "relaxed structure and formation energy", "method": {"name": "r²SCAN+rVV10", "program": "dft", "known_error": "On compounds with a large volume per atom in our tests, it missed measured formation enthalpies by 0.06 eV per atom and volumes by 1.7% on average. Its competing phases and elements may have used any of our builds. Put on one zero, their energies agreed within 0.13 meV per atom in nine of ten, but about one magnetic run in fifty ended in another state."}, "notes": ["A learned potential took the relaxation's first steps, and DFT finished it. No distortion of lower symmetry was looked for, except any that an order of spins or orbitals brings, so the crystal may be unstable against one.", "The hull is built from a list of measured and predicted phases of these elements, in the same method. Most of those were relaxed by a learned potential and then loosely by DFT, which in a few left the potential's cell as it was.", "The states at the Fermi level are averaged over about 0.1 eV.", "The formation energy is relative to double hcp La and grey As.", "Our list of phases has no other structure of this formula, so none was compared."], "structure": {"cell": {"a": 9.18}, "sites": [["La", "16c", 0.0678, 0.0678, 0.0678], ["As", "12a", 0.375, 0, 0.25]], "relaxed_in": "r²SCAN+rVV10", "before_relaxation": {"source": "a calculated one from the Materials Project", "space_group": "I-43d", "cell": {"a": 9.216}, "sites": [["La", "16c", 0.0675, 0.0675, 0.0675], ["As", "12a", 0.375, 0, 0.25]]}}, "values": {"formation_energy_eV_per_atom": -1.551, "energy_above_hull_meV_per_atom": 21, "cohesive_energy_eV_per_atom": 5.28, "band_gap_eV": 0.0, "states_at_fermi_level_per_eV_per_atom": 1.05, "unenhanced_sommerfeld_coefficient_mJ_per_K2_per_mol_of_atoms": 2.49, "density_g_per_cm3": 6.7, "volume_Å3_per_atom": 27.63, "magnetic_order": "none", "dimensions_of_bonding": 3, "is_polar": false, "nearest_neighbours_Å": {"La–As": 3.03}, "neighbours": {"La": "6 As (3 at 3.03 and 3 at 3.34 Å) and 5 La (3 at 3.57 and 2 at 3.98 Å) [LaAs₆ octahedron, uneven bonds, angles 80 to 107°]", "As": "8 La (4 at 3.03 and 4 at 3.34 Å)"}, "lowest_mixture_of_other_formulas": [{"formula": "LaAs", "space_group": "Fm-3m", "share_of_atoms": 0.857, "formation_energy_eV_per_atom": -1.834, "structure_is_from": "the Materials Project"}, {"formula": "La", "share_of_atoms": 0.143}], "energy_above_that_mixture_meV_per_atom": 21}, "measured": ["Measured: band gap 0 eV (anti-Th3P4 type, a metal, no gap)."], "notes_on_the_results": {"notes": ["Through its 6 As, La shares faces with 5 La, edges with 6 La, and corners with 15 La (La–As–La 132 to 160°).", "The relaxed crystal is itself among the listed phases, one from the Materials Project, and the Materials Project or the COD lists a sample in its space group.", "No lower state came from starting with parallel or opposed spins. The first, coarse run had moments, which died in the relaxation."]}, "run_times": {"relaxation_and_ground_state": ["r²SCAN+rVV10 single point, 6 runs (14 atoms): from 22 s (5×5×5 k-mesh, light settings) to 72 s (5×5×5 k-mesh, spin-polarised, light settings) on 4 vCPUs (Intel Xeon), summing to 4.1 min.", "r²SCAN+rVV10 single point, 9 runs: from 11 s (14 atoms, 7×7×7 k-mesh) to 34 s (28 atoms, 54 k-points, spin-polarised, light settings) on 16 vCPUs, summing to 3.0 min.", "r²SCAN+rVV10 relaxation, 2 runs (14 atoms, 5×5×5 k-mesh, spin-polarised, 5 steps): 39 to 54 s each on 16 vCPUs.", "r²SCAN+rVV10 single point with band energies (14 atoms, 5×5×5 k-mesh, bands at 39 k-points): 15 s on 16 vCPUs (AMD EPYC).", "Together these used 94 vCPU-minutes."]}}